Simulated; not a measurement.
{"formula": "KCrS3", "space_group": "Immm", "property": "effective masses", "method": {"name": "r²SCAN+rVV10 without spin–orbit coupling or phonons, as the bare bands' conductivity masses, averaged over each edge's carriers at 300 K", "program": "The DFT code and BoltzTraP2 26.3.1"}, "notes": ["A carrier's mass is the harmonic mean over directions.", "The distance to the next band is the least at one k-point, among the states within 0.1 eV of the edge.", "Coordinates of k are in the reciprocal axes of the conventional cell."], "caution": "Some of these results are doubtful; see the notes after them.", "structure": {"cell": {"a": 6.81, "b": 8.182, "c": 8.849}, "sites": [["K", "4g", 0, 0.2616, 0], ["Cr", "4i", 0, 0, 0.3523], ["S", "4h", 0, 0.2096, 0.5], ["S", "8m", 0.2507, 0, 0.2264]], "relaxed_in": "r²SCAN+rVV10", "starting_structure": "a calculated one from the Open Quantum Materials Database"}, "values": {"electron_mass_mₑ": 5.1, "electron_masses_by_direction_mₑ": {"along a": 2.7, "along c": 9.1, "along b": 9.3}, "electron_density_of_states_mass_mₑ": 7.2, "effective_density_of_conduction_states_at_300_K_per_cm3": 4.9e+20, "conduction_bottom_at": "near k = (0.69, 0, 0)", "distance_to_the_next_conduction_band_eV": 0.18, "hole_mass_mₑ": 4.4, "hole_masses_by_direction_mₑ": {"along a": 1.8, "along b": 16, "along c": 18}, "hole_density_of_states_mass_mₑ": 9.4, "effective_density_of_valence_states_at_300_K_per_cm3": 7.2e+20, "valence_top_at": "near k = (0.6, 0, 0)", "distance_to_the_next_valence_band_eV": 0.33}, "ground_state": {"method": "r²SCAN+rVV10", "program": "dft", "energy_above_hull_meV_per_atom": 196, "magnetic_order": "none"}, "notes_on_the_results": {"notes": ["HSE06 puts the valence top at Γ, so the holes' masses may differ from these.", "The gap of these bands, 1.09 eV, is well under HSE06's with spin–orbit coupling, 1.87, but HSE06 can overstate the gaps of such compounds, so either may be the nearer.", "The remaining notes are on the crystal's structure and ground state.", "The crystal's relaxation began in space group C2/m with 10 atoms in the primitive cell, and ended within 0.03 Å of the higher symmetry of space group Immm.", "At its size, the gap in r²SCAN+rVV10 is typically 20 to 40% too narrow, by our tests, and can be under half the real one."], "on_the_method": {"known_error": "We have no test on bands as narrow as its electrons' and holes', whose masses depend strongly on the functional, and whose real carriers often hop as small polarons."}}, "run_times": {"this_property": ["r²SCAN+rVV10 single point with band energies, 5 runs (10 atoms, 45 k-points): from 6 s (bands at 68 k-points) to 16 s (bands at 320 k-points) on 16 vCPUs (Intel Xeon), summing to 55 s.", "r²SCAN+rVV10 single point with band energies, 2 runs (10 atoms, 45 k-points): 7 s (bands at 18 k-points) and 9 s (bands at 1 k-point) on 4 vCPUs (Intel Xeon).", "BoltzTraP2, band interpolation and Boltzmann transport (10 atoms, 6 bands, 595 irreducible k-points): 38 s on 4 vCPUs (AMD EPYC).", "Together these used 18 vCPU-minutes."]}}